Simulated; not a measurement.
{"formula": "RuCuAl2", "space_group": "Cmme", "property": "orbital make-up of the electronic states", "method": {"name": "r²SCAN, with Löwdin's projections of the states", "program": "our DFT code", "known_error": "In our tests on 61 crystals, our DFT code and VASP agreed within 0.05 eV on a centre and 1 point on a share nine times in ten, but another choice of orbitals often changes a share by 10 to 60% of itself, and typically moves a centre by 0.1 eV, or by 0.3 for an early metal's d and 0.7 for a metal's p."}, "notes": ["Our DFT code projects the states on free atoms' orbitals, made orthogonal by Löwdin's method, and our own script averages over energy, so counts and shares are approximate.", "A shell's centre is the mean energy of the middle 80% of its filled states, over all its element's atoms, and its marks are the means around their 10% and 90% points. Its count includes its share of the bonds, so a formally empty shell has one too.", "Energies are from the Fermi level, and states are counted down to −12 eV, or −17 for Al 3p. A shell may have gaps between its marks, so its centre is a mean and needn't be a level. Weight in a distant band can pull a mark far out, and the centre too.", "Densities of states are of both spins, and are converged to about 5%, except beside narrow peaks and in dips. Those at the Fermi level are averaged over about 0.1 eV, so beside a steep edge they take in its tail.", "The rest of the states lies in shells that aren't named, such as most elements' outer s, or in no orbital, as between the atoms. Most metals' empty p shells aren't projected on, so their neighbours' counts and shares take in part of that weight."], "values": {"filled_shells": {"Ru 4d": {"electrons_per_atom": 7.7, "centre_eV": -2.29, "lower_mark_eV": -4.8, "upper_mark_eV": -0.6}, "Cu 3d": {"electrons_per_atom": 9.7, "centre_eV": -3.25, "lower_mark_eV": -4.4, "upper_mark_eV": -1.9}, "Al 3p": {"electrons_per_atom": 2.2, "centre_eV": -3.89, "lower_mark_eV": -7.7, "upper_mark_eV": -0.8}}, "states_at_the_fermi_level_per_eV_per_atom": 0.5, "mean_states_per_eV_per_atom_in_ranges_from_the_fermi_level": {"−1.5 to 0 eV": 0.69, "−0.3 to 0 eV": 0.42, "0 to 0.3 eV": 0.45, "0 to 1.5 eV": 0.17}, "shares_at_the_fermi_level_percent": {"Ru 4d": 57, "Al 3p": 22, "Cu 3d": 5, "the rest": 16}, "states_at_the_fermi_level_per_eV_per_atom_of_its_element": {"Ru 4d": 1.15, "Cu 3d": 0.098, "Al 3p": 0.22}}, "structure": {"cell": {"a": 5.07, "b": 8.133, "c": 5.116}, "sites": [["Ru", "4g", 0, 0.25, 0.3137], ["Cu", "4a", 0.25, 0, 0], ["Al", "4b", 0.25, 0, 0.5], ["Al", "4g", 0, 0.25, 0.8164]], "relaxed_in": "r²SCAN", "starting_structure": "a calculated one, made by putting other elements into a structure from the Materials Project or the Crystallography Open Database and relaxing it with the learned potential PET-OMat"}, "ground_state": {"method": "r²SCAN", "program": "our DFT code", "energy_above_hull_meV_per_atom": 54, "magnetic_order": "none"}, "notes_on_the_results": {"notes": ["Within 1.5 eV of the Fermi level the density of states, per eV and atom and averaged over about 0.1 eV, is highest (1.35) at the lower end of that range. Within 1.5 eV of the Fermi level it is lowest (0.034) at +1.20 eV."]}, "run_times": {"this_property": ["Our DFT code, r²SCAN single point with density of states (8 atoms, 448 k-points, 2,925-point k-mesh for the density of states): 16 s on 16 vCPUs (AMD EPYC)."]}}